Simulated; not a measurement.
{"step": "Ge–H + H in a bond of the channel → bare Ge + H₂, in a cell of charge +1", "site": "a dangling bond on Ge, backed by two Si and one Ge", "place": "0.9 Å into the Si₀.₇₅Ge₀.₂₅ from interface 1, relaxed Si₀.₇₅Ge₀.₂₅(001) under SiO₂", "stack": "SiO₂ on relaxed Si₀.₇₅Ge₀.₂₅(001)", "series": ["H that takes the H off one passivated site (at H106, a dangling bond on Ge, backed by two Si and one Ge) in a stack of SiO₂ on relaxed Si₀.₇₅Ge₀.₂₅(001), by that H", "the step X–H + H in a bond of the channel → bare X + H₂, in a cell of charge +1 (X is the site's own atom), at the dangling bonds in a stack of SiO₂ on relaxed Si₀.₇₅Ge₀.₂₅(001)", "X–H + H in a bond of the channel → bare X + H₂, in a cell of charge +1 (X is the site's own atom), at the dangling bond that H106 leaves in a stack of SiO₂ on relaxed Si₀.₇₅Ge₀.₂₅(001), and in stacks of the same bonding, by the channel's share of Ge"], "model": "The clean cell has 212 atoms and is 11.0 × 11.0 Å in the plane. It repeats 18 Å of Si₀.₇₅Ge₀.₂₅ and 12 Å of amorphous SiO₂, with no vacuum. In the plane the Si₀.₇₅Ge₀.₂₅ has r²SCAN's lattice constant (a = 5.495 Å). The alloy is ordered, but its atoms that bond to the film's anions are all Si, and those that bear H are Ge. Its band edges are those of a 16-atom cell of another order, which in r²SCAN lay within 0.06 eV (about 10% of the gap) of the mean of six random 64-atom ones. The film is one small, fully bonded network of about 2.3 g/cm³, which stands in for the glass. The channel's atoms with one, two and three bonds to O number 5, 2 and 1 at interface 1, and 4, 3 and 2 at interface 2. The cell has the bonds of a model of SiO₂ on relaxed Si₀.₅Ge₀.₅(001). That is one of 48 networks that were annealed by switching bonds under a model of springs, with four H atoms on chosen sorts of site. The learned potential PET-MAD relaxed the lowest, and r²SCAN chose among eight for a low energy, a clean gap, a small field in the channel and a usual density. The cell was aged until 47 anneals and pushes with PET-MAD proposed nothing that r²SCAN put 0.01 eV lower. r²SCAN then relaxed its atoms and its period. A real interface has many local structures, and this is only one. The alloy's order has two planes of pure Si and two of half Ge in turn, which a trend with depth will follow.", "method": "Plane-wave PAW DFT in our DFT code, with waves that fade out about a cutoff of 510 eV and end at 561, the one k-point (¼, ¼, ¼) and 0.01 eV of Gaussian smearing. A model of springs sketched routes for this step, with its possible partners and the sides from which they meet. A learned potential followed those, and proposed 4 routes. The meta-GGA r²SCAN took a single point at each one's top, and relaxed the ends of each, with all atoms free in a fixed lattice. It ran a climbing-image nudged elastic band of five inner images on 2 of them, and the one with about the lowest top is given, with a preference for the named bonds and for low ends. The screened hybrid HSE06 then relaxed that route's ends and band again. The values in the double range-separated hybrid HISS are single points on HSE06's structures. A charge's periodic images are removed by this study's own solution of Komsa and Pasquarello's model for layered dielectrics. A band edge is the bulk's in the same functional, lined up by the potential in its layer. Every functional's start, top and end were solved with a search for lower electronic states. This is one step at one site of one model, and another mechanism can be lower. The energies have no vibrations, tunnelling or temperature.", "known_errors": "Against 10 measured activation energies of H₂'s reaction with dangling bonds and of the H's loss, with zero-point terms, HSE06 was 0.35 eV off on average (16% of their size). That missed our marks, but beat predicting no change between like cases. The others' mean misses were: HISS 0.36 eV (17%), r²SCAN 0.39 eV (18%). At the Si and Ge of a channel, its barriers counted from H₂ in the gas were on average 0.33 eV too low (21%), and its energies to free an H atom 0.48 eV too high (18%). Some of the measured barriers count from H₂ dissolved in the oxide, which could move that first error by 0.1 eV (6%) either way. Those are all in Si, SiGe, SiC or SiO₂, and no other material's, passivant's or step's energy was checked. In 162 cases drawn at random, a wider search from another seed found a top over 0.1 eV lower in r²SCAN for 11, by up to 1.05 eV (65% of its barrier). In 124 cases, VASP's r²SCAN barrier on the same structures differed by 0.01 eV on average (0.9%). A site alone was relaxed once from the clean stack's structure, with no search for lower forms. ", "conventions": "The reaction energy is the end's less the start's. Each is this route's own local minimum, with the reactants or the products side by side, and their lowest form can lie well under it. Atoms keep their numbers in the clean stack, but for added ones and the site's own H, which follow those, and z runs across the layers. Each near atom is given in one periodic image, so a bond may cross the cell's edge. An IAO charge is an atom's charge in our DFT code's intrinsic atomic orbitals. This thin cell's gap is wider than the bulk's, so it can hold a carrier on atoms that it would leave in a thick layer.", "bonds_in_HSE06": {"broken": ["Si90–H214", "Si97–H214", "Ge102–H213"], "formed": ["Si90–Si97", "H213–H214"]}, "barrier_eV": {"HSE06": 1.11, "HISS": 1.35, "r²SCAN": 0.99}, "reverse_barrier_eV": {"HSE06": 0.42, "HISS": 0.58, "r²SCAN": 0.26}, "reaction_energy_eV": {"HSE06": 0.69, "HISS": 0.77, "r²SCAN": 0.73}, "eV over the neutral dangling bond alone, H₂ in the gas and a hole at the valence edge of Si₀.₇₅Ge₀.₂₅": {"start": {"HSE06": -0.51, "HISS": -0.75, "r²SCAN": -0.32}, "top": {"HSE06": 0.6, "HISS": 0.6, "r²SCAN": 0.67}, "end": {"HSE06": 0.18, "HISS": 0.02, "r²SCAN": 0.41}}, "agreement_of_the_functionals": {"spread_of_the_barrier": "0.36 eV, or 32% of HSE06's barrier", "all_give_the_reaction_energy_one_sign": true}, "paths": {"HSE06": {"distance_along_it_angstrom": [0.0, 0.85, 1.67, 2.86, 3.95, 4.61, 5.59], "uncorrected_energy_eV": [0.0, 0.28, 1.11, 0.75, 0.68, 0.69, 0.68], "lengths_angstrom": {"Si90–Si97": [3.15, 2.88, 2.55, 2.43, 2.42, 2.43, 2.42], "Si90–H214": [1.63, 1.63, 1.92, 2.83, 3.77, 3.33, 3.75], "Si97–H214": [1.7, 1.79, 2.19, 2.79, 3.16, 2.96, 3.38], "Ge102–H213": [1.53, 1.54, 1.76, 2.14, 2.14, 2.12, 2.1], "H213–H214": [2.77, 2.01, 1.03, 0.77, 0.77, 0.77, 0.77]}}, "r²SCAN": {"distance_along_it_angstrom": [0.0, 0.77, 1.73, 2.71, 3.5, 4.01, 4.76], "uncorrected_energy_eV": [0.0, 0.21, 1.0, 0.83, 0.73, 0.74, 0.72], "lengths_angstrom": {"Si90–Si97": [3.17, 2.94, 2.53, 2.45, 2.43, 2.43, 2.43], "Si90–H214": [1.63, 1.62, 1.88, 2.66, 3.26, 3.28, 3.73], "Si97–H214": [1.7, 1.78, 2.24, 2.6, 2.88, 2.94, 3.32], "Ge102–H213": [1.53, 1.54, 1.74, 2.04, 2.18, 2.18, 2.17], "H213–H214": [2.82, 2.16, 1.05, 0.78, 0.77, 0.76, 0.77]}}}, "hydrogen's_vibrations_in_r²SCAN": {"moving_atoms_with_all_others_held": ["H213", "H214"], "harmonic_modes_per_cm": {"start": [586, 603, 646, 840, 1602, 2065], "top": ["668i", 516, 647, 855, 923, 1263], "end": [192, 273, 307, 420, 599, 4035]}, "zero_point_energy_to_add_eV": {"barrier": {"H": -0.133, "D": -0.094}, "reverse_barrier": {"H": -0.101, "D": -0.071}, "reaction_energy": {"H": -0.032, "D": -0.023}}}, "rates": {"about": "Estimates as (kT/h) exp(−barrier/kT), with any zero-point term above, and with no entropy or tunnelling. They are for atoms that already lie as at that end, so the supply of a reactant isn't in them. A barrier under 0.15 eV has none, nor has a path with no top between its ends, or an end that is held or that lies over a dip. The isotope ratio is from the harmonic partition functions of the modes above. An error of 0.1 eV is a factor of 18 at 125 °C, and of 6 at 400 °C.", "forward at 125 °C": {"log10_per_second": {"HSE06": 0.6, "HISS": -2.5, "r²SCAN": 2.1}, "spread_in_decades": 4.6, "rate_over_that_with_D_for_every_moving_H": 3.2}, "forward at 400 °C": {"log10_per_second": {"HSE06": 5.8, "HISS": 4.0, "r²SCAN": 6.7}, "spread_in_decades": 2.7, "rate_over_that_with_D_for_every_moving_H": 2.0}, "reverse at 125 °C": {"log10_per_second": {"HSE06": 8.9, "HISS": 6.9, "r²SCAN": 10.9}, "spread_in_decades": 4.0, "rate_over_that_with_D_for_every_moving_H": 4.1}, "reverse at 400 °C": {"log10_per_second": {"HSE06": 10.8, "HISS": 9.6, "r²SCAN": 12.0}, "spread_in_decades": 2.4, "rate_over_that_with_D_for_every_moving_H": 2.7}}, "electrons_in_HSE06": {"gap of Si₀.₇₅Ge₀.₂₅, eV": 1.01, "start": {"iao_charges": {"H213": -0.05, "H214": -0.12, "Ge102": -0.03, "Si90": 0.13, "Si97": 0.79}, "localised orbitals over the valence edge of Si₀.₇₅Ge₀.₂₅": [{"eV": 1.0, "spin": "both", "filling": 0.0, "largest_shares": {"Si90": 0.13, "Si97": 0.07, "H214": 0.07, "Si76": 0.04}}]}, "top": {"iao_charges": {"H213": -0.05, "H214": 0.06, "Ge102": 0.04, "Si90": -0.09, "Si97": 0.65}, "localised orbitals over the valence edge of Si₀.₇₅Ge₀.₂₅": [{"eV": 0.42, "spin": "both", "filling": 0.0, "largest_shares": {"Ge102": 0.14, "H214": 0.12, "Si97": 0.08, "Si82": 0.07}}]}, "end": {"iao_charges": {"H213": 0.06, "H214": 0.09, "Ge102": 0.15, "Si90": -0.12, "Si97": 0.58}, "localised orbitals over the valence edge of Si₀.₇₅Ge₀.₂₅": [{"eV": 0.84, "spin": "both", "filling": 0.0, "largest_shares": {"Ge102": 0.31, "H213": 0.07, "H214": 0.06, "O143": 0.05}}]}}, "ends_in_HSE06": {"start": [{"atom": "H213", "bonds_angstrom": {"Ge102": 1.534}}, {"atom": "H214", "bonds_angstrom": {"Si90": 1.625, "Si97": 1.699}, "bond_angles_degrees": [142.2]}, {"atom": "Ge102", "bonds_angstrom": {"H213": 1.534, "Si105": 2.395, "Si94": 2.4, "Ge91": 2.467}, "bond_angles_degrees": [105.0, 105.2, 105.8, 106.7, 116.4, 116.7]}, {"atom": "Si90", "bonds_angstrom": {"H214": 1.625, "Si82": 2.349, "Si98": 2.355, "Si81": 2.362}, "bond_angles_degrees": [98.7, 104.9, 107.1, 113.6, 113.9, 116.4]}, {"atom": "Si97", "bonds_angstrom": {"O195": 1.64, "H214": 1.699, "Ge89": 2.371, "Ge100": 2.388}, "bond_angles_degrees": [97.1, 100.6, 102.6, 114.6, 118.5, 122.9]}], "end": [{"atom": "H213", "bonds_angstrom": {"H214": 0.771}}, {"atom": "H214", "bonds_angstrom": {"H213": 0.771}}, {"atom": "Ge102", "bonds_angstrom": {"Si94": 2.409, "Si105": 2.416, "Ge91": 2.459}, "bond_angles_degrees": [112.2, 112.6, 125.1]}, {"atom": "Si90", "bonds_angstrom": {"Si82": 2.371, "Si98": 2.372, "Si81": 2.389, "Si97": 2.424}, "bond_angles_degrees": [92.7, 106.8, 107.9, 108.5, 115.4, 123.5]}, {"atom": "Si97", "bonds_angstrom": {"O195": 1.677, "Ge89": 2.381, "Ge100": 2.403, "Si90": 2.424}, "bond_angles_degrees": [94.7, 105.9, 108.1, 111.5, 112.6, 123.5]}]}, "near_atoms_in_HSE06_angstrom": {"start": {"H214": [1.07, -0.64, -0.18], "H213": [-1.33, 0.3, 0.85], "Si90": [1.89, 0.3, -1.22], "Si97": [0.81, -2.26, 0.24], "Ge102": [-2.34, 1.37, 0.43], "O195": [0.72, -2.19, 1.88], "O155": [1.1, 0.17, 2.56], "Si81": [0.3, 1.6, -2.39], "Ge89": [-1.08, -2.63, -1.14], "Ge91": [-1.07, 2.98, -0.95], "Si98": [3.15, 1.54, 0.34], "Si117": [1.79, -1.26, 2.69], "O158": [-0.25, 2.33, 2.55], "Si133": [1.24, 1.75, 2.64], "O189": [2.14, 2.31, 1.41], "O183": [3.18, -1.27, 1.86], "Si94": [-3.82, 0.27, -1.11], "Si82": [3.17, -1.19, -2.5], "O212": [-3.76, -1.78, 1.2], "Ge100": [2.72, -3.68, -0.03], "O178": [-2.38, -2.06, 3.48], "Si105": [-3.38, 2.63, 2.18], "Si83": [0.28, -3.97, -2.6], "H107": [2.9, -4.07, 1.42], "O209": [-2.36, 3.78, 2.72], "O143": [-4.54, 3.35, 1.33]}, "top, those over 0.1 Å from the start": {"H214": [0.0, 0.0, 0.0], "H213": [-0.89, 0.36, 0.38], "Si90": [1.64, 0.16, -0.99], "Si97": [0.87, -2.01, 0.11], "Ge102": [-2.29, 1.42, 0.31], "O195": [0.72, -2.09, 1.76], "Si82": [3.08, -1.17, -2.44], "O143": [-4.44, 3.27, 1.24]}, "end, those over 0.1 Å from the start": {"H214": [-1.17, 0.4, 1.32], "H213": [-1.47, -0.09, 0.81], "Si90": [1.74, 0.07, -1.02], "Si97": [0.93, -1.94, 0.08], "Ge102": [-2.57, 1.62, 0.27], "O195": [0.74, -2.07, 1.74], "Si81": [0.35, 1.49, -2.34], "Ge91": [-0.98, 3.02, -0.99], "Si94": [-3.86, 0.19, -1.18], "Si105": [-3.4, 2.72, 2.25]}}, "other_routes_in_r²SCAN": ["Its top lies 0.07 eV over the given one's."], "run_times": ["r²SCAN relaxation in our DFT code (212 atoms): 55 s on 16 vCPUs (AMD EPYC).", "r²SCAN single point with a search for lower states in our DFT code, 5 runs (211 to 213 atoms): 92 to 304 s each on 16 vCPUs (AMD EPYC, Intel Xeon).", "sketches of the reaction's routes from a model of springs: 3 s on 2 vCPUs (Intel Xeon).", "searches for saddles and their ends with a learned potential, and not DFT (213 atoms): 28 s on one shared H100.", "r²SCAN single point in our DFT code, 4 runs (213 atoms): 46 to 72 s each on 16 vCPUs (AMD EPYC 9755, Intel Xeon 6975P-C).", "r²SCAN relaxation of a reaction's end in our DFT code, 9 runs (211 to 213 atoms): 62 to 333 s each on 16 vCPUs (AMD EPYC, AMD EPYC 9755, Intel Xeon).", "r²SCAN elastic band in our DFT code, 2 runs (213 atoms): 1,126 to 1,507 s each on 16 vCPUs (Intel Xeon).", "HSE06 relaxation in our DFT code (212 atoms): 258 s on 16 vCPUs (AMD EPYC).", "HSE06 single point with a search for lower states in our DFT code (212 atoms): 30 s on one H200.", "HSE06 relaxation of a reaction's end in our DFT code, 2 runs (213 atoms): 314 to 438 s each on 16 vCPUs (Intel Xeon).", "HSE06 elastic band in our DFT code (213 atoms): 80 s on one H100.", "HSE06 single point with a search for lower states in our DFT code, 4 runs (211 to 213 atoms): 30 to 40 s each on one H100.", "HSE06 relaxation of a reaction's end in our DFT code (211 atoms): 19 s on one H100.", "HISS single point with a search for lower states in our DFT code, 4 runs (211 to 213 atoms): 45 to 70 s each on one H100.", "HISS single point with a search for lower states in our DFT code (212 atoms): 56 s on one H200.", "r²SCAN displacements of hydrogen in our DFT code, 3 runs (213 atoms): 466 to 539 s each on 16 vCPUs (Intel Xeon)."]}